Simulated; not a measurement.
{"formula": "BaCa3Cu", "space_group": "Pm-3m", "property": "plasma frequency and Fermi velocity", "method": {"name": "r²SCAN", "program": "The DFT code and BoltzTraP2 26.3.1", "known_error": "In our tests on 28 metals, its plasma frequencies missed the measured ones by 13% in the median and were mostly too high, most of all in the magnets Fe and FeSn, at 1.7 and 2.6 times the measured."}, "notes": ["BoltzTraP2 interpolated the bands from 110 irreducible k-points. The sums over the Fermi surface are at 300 K, without spin–orbit coupling. The plasma frequency is Drude's, unscreened. All electrons are taken to have one mean free path λ, which isn't calculated. Correlations that make electrons heavier are left out.", "These are the figures of the magnetic order that is given, and can change much with that order.", "The remaining notes are on the crystal's structure and ground state.", "r²SCAN can give a metal moments that are too large, or that the real one lacks, and can choose the wrong order."], "structure": {"cell": {"a": 5.846}, "sites": [["Ba", "1a", 0, 0, 0], ["Ca", "3c", 0, 0.5, 0.5], ["Cu", "1b", 0.5, 0.5, 0.5]], "relaxed_in": "r²SCAN", "starting_structure": "a calculated one from the Alexandria database"}, "values": {"plasma_frequency_eV": 2.79, "rms_fermi_velocity_1e5_m_per_s": 4.33, "resistivity_times_mean_free_path_1e-16_ohm_m2": 28.6, "spin_polarisation_of_current_percent": 22}, "ground_state": {"method": "r²SCAN", "program": "dft", "energy_above_hull_meV_per_atom": 41, "magnetic_order": "ferromagnetic"}, "notes_on_the_results": {"notes": ["The mean plasma frequency is 2.18 eV for the majority spin and 1.74 eV for the minority spin, which add in squares. In these sums the two spins have 0.37 and 0.27 states per eV and atom, with root-mean-square velocities of 4.44 and 4.19 × 10⁵ m/s. With one relaxation time, the current's spin polarisation is 22%, in favour of the majority spin."]}, "run_times": {"this_property": ["r²SCAN single point with band energies, 2 runs (5 atoms, 500 k-points, spin-polarised): 31 s (bands at 28 k-points) and 32 s (bands at 56 k-points) on 4 vCPUs (AMD EPYC).", "r²SCAN single point with band energies, 3 runs (5 atoms, 500 k-points, spin-polarised): from 12 s (bands at 110 k-points) to 23 s (bands at 320 k-points) on 16 vCPUs (AMD EPYC), summing to 52 s.", "BoltzTraP2, band interpolation and Boltzmann transport, 3 runs (5 atoms): from 4 s (9 bands, 28 irreducible k-points) to 5 s (10 bands, 110 irreducible k-points) on 4 vCPUs (Intel Xeon), summing to 14 s.", "Together these used 19 vCPU-minutes."]}}